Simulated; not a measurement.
{"formula": "LiGaCl4", "space_group": "I-4", "property": "electric field gradients and quadrupole couplings", "method": {"name": "r²SCAN+rVV10", "program": "dft", "known_error": "In our tests on 74 crystals, 83 quadrupole couplings of various elements lay typically 10% from the measured ones, and within 25% four times in five, though small ones can be far off."}, "notes": ["The gradients are for atoms at rest. Vzz is the tensor's principal value of largest size. A coupling is the size of eQVzz/h, for the isotope's tabulated quadrupole moment Q (Stone, IAEA, INDC(NDS)-0833, 2021).", "The remaining notes are on the crystal's structure and ground state.", "The gap of a halide in r²SCAN+rVV10 is typically 25 to 35% too narrow, by our tests."], "caution": "The crystal's structure or ground state is in some doubt; see the notes after the results.", "values": {"sites": {"Li": {"Vzz_1e21_V_per_m2": -0.014, "asymmetry": 0.0, "isotope": "7Li", "quadrupole_coupling_size_MHz": 0.014, "highest_NQR_line_MHz": 0.007}, "Ga": {"Vzz_1e21_V_per_m2": -0.113, "asymmetry": 0.0, "isotope": "69Ga", "quadrupole_coupling_size_MHz": 0.468, "highest_NQR_line_MHz": 0.234}, "Cl": {"Vzz_1e21_V_per_m2": 17.2, "asymmetry": 0.25, "Vzz_axis": "towards a neighbouring Ga", "isotope": "35Cl", "quadrupole_coupling_size_MHz": 33.9, "highest_NQR_line_MHz": 17.1}}}, "structure": {"cell": {"a": 5.393, "c": 10.28}, "sites": [["Li", "2a", 0, 0, 0], ["Ga", "2c", 0, 0.5, 0.25], ["Cl", "8g", 0.2412, 0.271, 0.1281]], "relaxed_in": "r²SCAN+rVV10", "starting_structure": "a calculated one from the Open Quantum Materials Database"}, "ground_state": {"method": "r²SCAN+rVV10", "program": "dft", "energy_above_hull_meV_per_atom": 6, "magnetic_order": "none"}, "notes_on_the_results": {"notes": ["By Löwdin's projections, Cl's p orbital along the axis of Vzz holds 1.62 electrons, and the two across it 1.92 each on average. These counts move charge from anions to cations, so they compare only between sites with like neighbours, and to about 0.03 electron. In our tests such counts followed large changes of a gradient, but not always those of about 10%.", "The remaining notes are on the crystal's structure and ground state.", "The crystal lies 6 meV per atom above another structure of this formula, one from the Materials Project in space group P2_1/c."]}, "run_times": {"this_property": ["r²SCAN+rVV10 single point with electric field gradients (6 atoms, 245 k-points): 14 s on 4 vCPUs (Intel Xeon).", "r²SCAN+rVV10 single point (6 atoms, 245 k-points): 26 s on 4 vCPUs (Intel Xeon).", "Together these used 2.7 vCPU-minutes."]}}